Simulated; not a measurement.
{"formula": "La6NiGe2S14", "space_group": "P3", "property": "lattice thermal conductivity", "of": {"temperature_K": 300}, "method": {"name": "the phonons' Boltzmann equation with three-phonon, four-phonon and isotope scattering but none by spins, and wave-like tunnelling between branches, on forces from r²SCAN", "program": "The DFT code, phono3py 4.13 and FourPhonon 1.3, with our own scripts for the force constants", "known_error": "In our test of r²SCAN near 300 K on 44 crystals that are bonded in three dimensions, it lay typically 13% above single crystals' measured values and 50% above polycrystals', and one in ten was off by a factor of 2. None of those was a metal or a magnet, or held hydrogen."}, "notes": ["The crystal is taken as perfectly ordered, and any mixing of its elements on one kind of site, as in a solid solution, would usually lower the conductivity, and greatly if their masses differ widely.", "The conductivity is a mean over directions, for the perfect lattice as it is at 0 K, whether or not that survives to this temperature.", "The force constants were fitted to the forces in 92 randomly displaced supercells, with Born charges found by perturbation theory with PBEsol+U, on the crystal as relaxed in that, with a U of 6.2 eV on Ni.", "The forces are those of the ferromagnetic state that was calculated, at 0 K. Heat that the spins carry is left out, and so is their scattering of phonons. That scattering would lower the lattice's part, above all where the spins are disordered. In our test at 300 K, MnF₂, MnO and MnTe, and NiO and Fe₂O₃ with a U, came out at 0.7 to 1.4 times their measured conductivities, but Cr₂O₃ at 3.4 times.", "The strongest bonds set the cubic forces' share, which says little of a loosely held atom.", "The carriers' medians are weighted by the heat that each mode carries, and that of the free path needn't be the product of the other two. These medians follow whichever modes still carry the heat, so more scattering can raise them.", "Branches are counted from the lowest at each wavevector.", "The phonons' mesh has 275 wavevectors, and a listed mode's share of the heat is that of all its equivalent wavevectors together. The modes nearest Γ also stand for the longer waves that the mesh misses, so their shares, and those of the lowest frequencies, depend on the mesh.", "Tunnelling between branches is in the conductivity, and is left out of the shares of the heat and of the medians.", "An element's sites are numbered in the order in which the structure lists them.", "The heat capacity and the diffusivity too are the vibrations' alone.", "Wavevectors q are in the reciprocal axes of the conventional cell.", "The remaining notes are on the crystal's structure and ground state.", "r²SCAN can choose the wrong magnetic order, or give one to a crystal that really has none."], "caution": "The crystal's structure or ground state is in some doubt; see the notes after the results.", "values": {"conductivity_W_per_m_K": 1.6, "conductivity_by_axis_W_per_m_K": {"a": 1.4, "b": 1.4, "c": 1.9}, "isotopically_pure_conductivity_W_per_m_K": 1.6, "conductivity_in_100_nm_grains_W_per_m_K": 1.1, "conductivity_by_axis_within_one_100_nm_grain_W_per_m_K": {"a": 0.98, "b": 0.98, "c": 1.3}, "frequency_below_which_heat_is_carried_in_100_nm_grains_cm-1": {"50%": 40, "90%": 80}, "percent_of_heat_by_the_lowest_three_branches_in_100_nm_grains": 79, "lattice_thermal_diffusivity_mm2_per_s": 0.97, "isochoric_heat_capacity_MJ_per_m3_K": 1.62, "heat_carriers": {"median_free_path_nm": 47, "median_speed_km_per_s": 2.5, "median_lifetime_ps": 14, "percent_of_heat_capacity_that_carries_half_the_heat": 0.37}, "frequency_below_which_heat_is_carried_cm-1": {"50%": 35, "90%": 66}, "percent_of_heat_by_frequency_cm-1": {"0 to 20": 11, "20 to 30": 25, "30 to 40": 24, "40 to 50": 19, "50 to 60": 7, "60 to 70": 4, "70 to 80": 2, "80 to 90": 1, "90 to 100": 1, "over 100": 4}, "percent_of_heat_by_branch": {"1": 28, "2": 32, "3": 26, "4": 3, "5": 2, "6": 1, "7 to 69": 8}, "modes_that_carry_the_most_heat": [{"branch": 3, "at": "q = (1/5, 0, 0)", "equivalent_wavevectors": 6, "frequency_cm-1": 35, "speed_km_per_s": 4.3, "lifetime_ps": 20, "percent_of_heat": 8.9}, {"branch": 2, "at": "q = (1/5, 0, 0)", "equivalent_wavevectors": 6, "frequency_cm-1": 21, "speed_km_per_s": 2.7, "lifetime_ps": 34, "percent_of_heat": 6.2}, {"branch": 3, "at": "q = (0, 0, 1/11)", "equivalent_wavevectors": 2, "frequency_cm-1": 23, "speed_km_per_s": 4.4, "lifetime_ps": 46, "percent_of_heat": 5.0}, {"branch": 3, "at": "q = (1/5, 0, 1/11)", "equivalent_wavevectors": 6, "frequency_cm-1": 44, "speed_km_per_s": 4.3, "lifetime_ps": 14, "percent_of_heat": 4.8}, {"branch": 1, "at": "q = (1/5, 0, 0)", "equivalent_wavevectors": 6, "frequency_cm-1": 20, "speed_km_per_s": 2.5, "lifetime_ps": 30, "percent_of_heat": 4.7}, {"branch": 2, "at": "q = (0, 1/5, 1/11)", "equivalent_wavevectors": 6, "frequency_cm-1": 25, "speed_km_per_s": 2.6, "lifetime_ps": 31, "percent_of_heat": 4.2}, {"branch": 3, "at": "q = (0, 1/5, 1/11)", "equivalent_wavevectors": 6, "frequency_cm-1": 43, "speed_km_per_s": 4.3, "lifetime_ps": 11, "percent_of_heat": 3.9}, {"branch": 1, "at": "q = (0, 1/5, 1/11)", "equivalent_wavevectors": 6, "frequency_cm-1": 23, "speed_km_per_s": 2.5, "lifetime_ps": 27, "percent_of_heat": 3.2}], "heat_capacity_weighted_anharmonic_linewidth_percent_of_frequency": 2.4, "cubic_forces_at_classical_thermal_displacements_percent_of_harmonic": 17, "four_phonon_percent_of_heat_carrying_phonons_scattering": 4, "tunnelling_percent_of_conductivity": 13}, "structure": {"cell": {"a": 10.337, "c": 5.851}, "sites": [["La", "3d", 0.1253, 0.3553, 0], ["La", "3d", 0.3545, 0.2277, 0.5008], ["Ni", "1a", 0, 0, 0.2329], ["Ge", "1b", "1/3", "2/3", 0.5802], ["Ge", "1c", "2/3", "1/3", 0.0862], ["S", "1b", "1/3", "2/3", 0.2082], ["S", "1c", "2/3", "1/3", 0.7137], ["S", "3d", 0.0857, 0.2374, 0.4669], ["S", "3d", 0.1074, 0.5869, 0.7278], ["S", "3d", 0.2378, 0.155, 0.0029], ["S", "3d", 0.5226, 0.1071, 0.2328]], "relaxed_in": "r²SCAN", "starting_structure": "a guess, made by putting other elements into another crystal's structure, and relaxing or resizing it with learned potentials"}, "ground_state": {"method": "r²SCAN", "program": "dft", "energy_above_hull_meV_per_atom": 0, "magnetic_order": "ferromagnetic", "kind_of_order_is_decided_in_this_method": false}, "notes_on_the_results": {"notes": ["The conductivity would be 4% higher without four-phonon scattering, and unchanged in the relaxation-time approximation.", "Our own correction for the longest sound waves, which phono3py's mesh samples poorly, gives 18% of the conductivity.", "The grains' walls are taken to scatter every phonon. The conductivity in grains includes 0.20 W/(m K) of tunnelling, which was calculated again with the walls' scattering added to the modes' widths. The values by axis within one grain include tunnelling.", "Tunnelling isn't calculated again for the mean values without four-phonon scattering and with one isotope of each element, but is held at 0.20 W/(m K).", "By the fitted force constants, the lowest optical mode at Γ is 53 cm⁻¹, moving the atoms mostly perpendicular to c, with 84% of its kinetic energy on La (43% on La1 and 41% on La2) and 15% on S; and the lowest mode of the waves that double the cell, at M, is 41 cm⁻¹, moving the atoms mostly perpendicular to c, with 70% of its kinetic energy on La (40% on La2 and 31% on La1) and 21% on S. A mode can be low because its atoms are heavy, so these shares needn't show which atom is held most loosely.", "A separate calculation of its harmonic spectrum, by frozen waves, found no imaginary mode at its own wavevectors.", "The remaining notes are on the crystal's structure and ground state.", "The magnetic order is undecided, since the lowest states are too close to rank with confidence.", "The gap depends on the order: in r²SCAN and on the same k-points, another state, with opposed spins and no net moment, has a gap that is 0.11 eV wider.", "Without a U, the gap in r²SCAN of a compound with moments on an open d shell can be several times too narrow."]}, "run_times": {"this_property": ["Drawing of randomly displaced supercells: 2 s on 4 vCPUs (AMD EPYC).", "r²SCAN single point, 96 runs (spin-polarised): from 14 s (69 atoms, 3 k-points) to 7.0 min (115 atoms, 12 k-points) on 16 vCPUs, summing to 1.8 h.", "PBEsol+U single point (23 atoms, 24 k-points, spin-polarised): 44 s on 4 vCPUs (Intel Xeon).", "PBEsol+U single point (23 atoms, 112 k-points, spin-polarised): 36 s on 16 vCPUs (Intel Xeon).", "PBEsol+U relaxation (23 atoms, 24 k-points, spin-polarised, 6 steps): 17 s on 16 vCPUs (AMD EPYC).", "PBEsol+U single point with band energies, 3 runs (23 atoms, 112 k-points, spin-polarised): from 23 s (bands at 21 k-points) to 38 s (bands at 45 k-points) on 16 vCPUs (AMD EPYC), summing to 90 s.", "PBEsol+U DFPT permittivity and Born charges with their ground state (23 atoms, 36 k-points, further k-points of its own for the field's response, spin-polarised): 7.4 min on 16 vCPUs (Intel Xeon).", "phono3py and FourPhonon, phonon Boltzmann transport with three-phonon scattering and randomly sampled four-phonon processes, after a fit of force constants to given forces (23 atoms, 275 three-phonon q-points): 8.5 min on 16 vCPUs (Intel Xeon).", "Together these used 33 vCPU-hours."]}}